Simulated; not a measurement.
{"series": "direct exchange between the top two layers, as the strain changes (dopant: Sn; crystal: Si; face: (001)-2×1; cover: Cl)", "what_changes": "the strain", "about": "These values are gathered from the members' own records, and the series may have further members that aren't given here. A pair of members is compared in the methods that have both. The methods disagree on it if two put it in opposite orders, each by more than any stated margin, and it's otherwise too close to tell if one is within that margin. Signs are counted likewise. A percentage is null where the mean size is within the margin. Agreement between methods doesn't show that they're right.", "quantities": [{"quantity": "the barrier from the lowest earlier minimum on the surface to the saddle, in eV", "methods_and_checks": ["Plane-wave PAW DFT on slabs in the DFT code, with no zero-point terms. A learned potential proposed the structures, r²SCAN+rVV10 converged them, and any other method is a single point on those. This sort of step hasn't been checked against measurements. Where 17 of our saddles' energies from the gas were set against experiments, mostly for small molecules on silicon and metals, r²SCAN+rVV10 was off by 0.38 eV on average (70% of their mean size), and too low in 16. On the same structures the error was 0.30 eV (55%) in rev-vdW-DF2, 0.28 eV (51%) in RPBE. RPBE has no dispersion term, so can put a state that dispersion binds, as it does a large adsorbed molecule, far too high. The methods' agreement is therefore also counted without it."], "members": [{"member": "strained by −3.0% in its plane", "r²SCAN+rVV10": 2.43, "HSE06-D3(BJ)": 2.71, "rev-vdW-DF2": 2.14, "RPBE": 2.22}, {"member": "strained by −1.5% in its plane", "r²SCAN+rVV10": 2.8, "HSE06-D3(BJ)": 3.1, "rev-vdW-DF2": 2.41, "RPBE": 2.4}, {"member": "none", "r²SCAN+rVV10": 2.91, "HSE06-D3(BJ)": 3.03, "rev-vdW-DF2": 2.64, "RPBE": 2.97}, {"member": "strained by +1.5% in its plane", "r²SCAN+rVV10": 3.35, "HSE06-D3(BJ)": 3.49, "rev-vdW-DF2": 3.01, "RPBE": 3.06}, {"member": "strained by +3.0% in its plane", "r²SCAN+rVV10": 3.35, "HSE06-D3(BJ)": 3.49, "rev-vdW-DF2": 3.02, "RPBE": 3.07}], "agreement": {"margin": 0.03, "all methods but RPBE": {"on_each_member's_sign": {"agree": 5, "disagree": 0}, "on_each_pair's_order": {"agree": 8, "disagree": 1, "too_close_to_tell": 1}}, "all methods": {"on_each_member's_sign": {"agree": 5, "disagree": 0}, "on_each_pair's_order": {"agree": 8, "disagree": 1, "too_close_to_tell": 1}}, "HSE06-D3(BJ) against r²SCAN+rVV10": {"on_each_member's_sign": {"agree": 5, "disagree": 0}, "on_each_pair's_order": {"agree": 8, "disagree": 1, "too_close_to_tell": 1}, "mean_difference": 0.196, "mean_absolute_difference_as_percent_of_the_mean_size": 6.6, "mean_absolute_difference_in_changes_between_members_as_percent_of_their_mean_size": 20.9}, "rev-vdW-DF2 against r²SCAN+rVV10": {"on_each_member's_sign": {"agree": 5, "disagree": 0}, "on_each_pair's_order": {"agree": 9, "disagree": 0, "too_close_to_tell": 1}, "mean_difference": -0.324, "mean_absolute_difference_as_percent_of_the_mean_size": 10.9, "mean_absolute_difference_in_changes_between_members_as_percent_of_their_mean_size": 12.1}, "RPBE against r²SCAN+rVV10": {"on_each_member's_sign": {"agree": 5, "disagree": 0}, "on_each_pair's_order": {"agree": 9, "disagree": 0, "too_close_to_tell": 1}, "mean_difference": -0.224, "mean_absolute_difference_as_percent_of_the_mean_size": 8.4, "mean_absolute_difference_in_changes_between_members_as_percent_of_their_mean_size": 41.8}}}, {"quantity": "the largest rise on the whole way from the reactants to the products, any desorption included, in eV", "methods_and_checks": ["Plane-wave PAW DFT on slabs in the DFT code, with no zero-point terms. A learned potential proposed the structures, r²SCAN+rVV10 converged them, and any other method is a single point on those. This sort of step hasn't been checked against measurements. Where 17 of our saddles' energies from the gas were set against experiments, mostly for small molecules on silicon and metals, r²SCAN+rVV10 was off by 0.38 eV on average (70% of their mean size), and too low in 16. On the same structures the error was 0.30 eV (55%) in rev-vdW-DF2, 0.28 eV (51%) in RPBE. RPBE has no dispersion term, so can put a state that dispersion binds, as it does a large adsorbed molecule, far too high. The methods' agreement is therefore also counted without it."], "members": [{"member": "strained by −3.0% in its plane", "r²SCAN+rVV10": 2.43, "HSE06-D3(BJ)": 2.71, "rev-vdW-DF2": 2.14, "RPBE": 2.22}, {"member": "strained by −1.5% in its plane", "r²SCAN+rVV10": 2.8, "HSE06-D3(BJ)": 3.1, "rev-vdW-DF2": 2.41, "RPBE": 2.4}, {"member": "none", "r²SCAN+rVV10": 2.91, "HSE06-D3(BJ)": 3.03, "rev-vdW-DF2": 2.64, "RPBE": 2.97}, {"member": "strained by +1.5% in its plane", "r²SCAN+rVV10": 3.35, "HSE06-D3(BJ)": 3.49, "rev-vdW-DF2": 3.01, "RPBE": 3.06}, {"member": "strained by +3.0% in its plane", "r²SCAN+rVV10": 3.35, "HSE06-D3(BJ)": 3.49, "rev-vdW-DF2": 3.02, "RPBE": 3.07}], "agreement": {"margin": 0.03, "all methods but RPBE": {"on_each_member's_sign": {"agree": 5, "disagree": 0}, "on_each_pair's_order": {"agree": 8, "disagree": 1, "too_close_to_tell": 1}}, "all methods": {"on_each_member's_sign": {"agree": 5, "disagree": 0}, "on_each_pair's_order": {"agree": 8, "disagree": 1, "too_close_to_tell": 1}}, "HSE06-D3(BJ) against r²SCAN+rVV10": {"on_each_member's_sign": {"agree": 5, "disagree": 0}, "on_each_pair's_order": {"agree": 8, "disagree": 1, "too_close_to_tell": 1}, "mean_difference": 0.196, "mean_absolute_difference_as_percent_of_the_mean_size": 6.6, "mean_absolute_difference_in_changes_between_members_as_percent_of_their_mean_size": 20.9}, "rev-vdW-DF2 against r²SCAN+rVV10": {"on_each_member's_sign": {"agree": 5, "disagree": 0}, "on_each_pair's_order": {"agree": 9, "disagree": 0, "too_close_to_tell": 1}, "mean_difference": -0.324, "mean_absolute_difference_as_percent_of_the_mean_size": 10.9, "mean_absolute_difference_in_changes_between_members_as_percent_of_their_mean_size": 12.1}, "RPBE against r²SCAN+rVV10": {"on_each_member's_sign": {"agree": 5, "disagree": 0}, "on_each_pair's_order": {"agree": 9, "disagree": 0, "too_close_to_tell": 1}, "mean_difference": -0.224, "mean_absolute_difference_as_percent_of_the_mean_size": 8.4, "mean_absolute_difference_in_changes_between_members_as_percent_of_their_mean_size": 41.8}}}, {"quantity": "the reaction energy, in eV", "methods_and_checks": ["Plane-wave PAW DFT on slabs in the DFT code, with no zero-point terms. A learned potential proposed the structures, r²SCAN+rVV10 converged them, and any other method is a single point on those. This sort of step hasn't been checked against measurements. Where 17 of our saddles' energies from the gas were set against experiments, mostly for small molecules on silicon and metals, r²SCAN+rVV10 was off by 0.38 eV on average (70% of their mean size), and too low in 16. On the same structures the error was 0.30 eV (55%) in rev-vdW-DF2, 0.28 eV (51%) in RPBE. RPBE has no dispersion term, so can put a state that dispersion binds, as it does a large adsorbed molecule, far too high. The methods' agreement is therefore also counted without it."], "members": [{"member": "strained by −3.0% in its plane", "r²SCAN+rVV10": -0.1, "HSE06-D3(BJ)": -0.07, "rev-vdW-DF2": -0.11, "RPBE": -0.17}, {"member": "strained by −1.5% in its plane", "r²SCAN+rVV10": -0.05, "HSE06-D3(BJ)": -0.02, "rev-vdW-DF2": -0.06, "RPBE": -0.12}, {"member": "none", "r²SCAN+rVV10": 0.0, "HSE06-D3(BJ)": 0.03, "rev-vdW-DF2": -0.01, "RPBE": -0.07}, {"member": "strained by +1.5% in its plane", "r²SCAN+rVV10": 0.05, "HSE06-D3(BJ)": 0.08, "rev-vdW-DF2": 0.04, "RPBE": -0.02}, {"member": "strained by +3.0% in its plane", "r²SCAN+rVV10": 0.1, "HSE06-D3(BJ)": 0.13, "rev-vdW-DF2": 0.09, "RPBE": 0.02}], "agreement": {"margin": 0.03, "all methods but RPBE": {"on_each_member's_sign": {"agree": 3, "disagree": 0, "too_close_to_tell": 2}, "on_each_pair's_order": {"agree": 10, "disagree": 0}}, "all methods": {"on_each_member's_sign": {"agree": 1, "disagree": 0, "too_close_to_tell": 4}, "on_each_pair's_order": {"agree": 10, "disagree": 0}}, "HSE06-D3(BJ) against r²SCAN+rVV10": {"on_each_member's_sign": {"agree": 3, "disagree": 0, "too_close_to_tell": 2}, "on_each_pair's_order": {"agree": 10, "disagree": 0}, "mean_difference": 0.03, "mean_absolute_difference_as_percent_of_the_mean_size": 50.0, "mean_absolute_difference_in_changes_between_members_as_percent_of_their_mean_size": 0.0}, "rev-vdW-DF2 against r²SCAN+rVV10": {"on_each_member's_sign": {"agree": 4, "disagree": 0, "too_close_to_tell": 1}, "on_each_pair's_order": {"agree": 10, "disagree": 0}, "mean_difference": -0.01, "mean_absolute_difference_as_percent_of_the_mean_size": 16.7, "mean_absolute_difference_in_changes_between_members_as_percent_of_their_mean_size": 0.0}, "RPBE against r²SCAN+rVV10": {"on_each_member's_sign": {"agree": 2, "disagree": 0, "too_close_to_tell": 3}, "on_each_pair's_order": {"agree": 10, "disagree": 0}, "mean_difference": -0.072, "mean_absolute_difference_as_percent_of_the_mean_size": 120.0, "mean_absolute_difference_in_changes_between_members_as_percent_of_their_mean_size": 4.0}}}]}